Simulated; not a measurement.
{"formula": "Zn8Se7S", "space_group": "F-43m", "property": "band gap's change with temperature", "method": {"name": "the non-adiabatic theory of Allen, Heine and Cardona, with r²SCAN's electrons and harmonic phonons from displaced atoms in a supercell, and a learned potential's thermal expansion", "program": "VASP 6.6.1, with our DFT code for the Born charges, the electronic permittivity and the expansion's effect on the gap; UPET 0.3.1 for the learned potentials; phonopy 4.13.0 to test the phonons; and our own scripts for the force constants, the longest polar waves, Fröhlich's estimate and the expansion", "known_error": "In our tests on tetrahedral group IV, III–V and II–VI semiconductors, 12 slopes near 300 K were typically 12% off measurement, mostly too gentle, and 15 zero-point shifts 40% off (most against the values in Miglio et al., arXiv:2011.12765), mostly too large in size, but other crystals may err far more: in LiH the method missed nearly all of the gap's measured fall from 0 to 300 K."}, "notes": ["Each shift, and each change of the cell, is from the static crystal, whose atoms are at rest. A band edge's shift is positive upward in energy. The edges' wave vectors are the ground state's, and a real or warm crystal may order its valleys otherwise. Excitons, spin–orbit coupling and the phonons' anharmonicity are left out.", "The thermal expansion is by the quasi-harmonic approximation to first order, in the learned potential PET-OMAD, on a structure that the potential relaxed and DFT didn't. Its strains are put on the cell that is given, and DFT gives their effect on the gap.", "Such potentials' expansions are typically 10 to 20% off measurement, and sometimes far more.", "The phonons were calculated in one supercell, of 64 atoms and with one wave vector for its electrons, and interpolated to a mesh of 10×10×10, with a correction for longer polar waves.", "The interpolation has the atoms' dipoles but not their quadrupoles, which overstates the piezoelectric coupling to sound, and can steepen the gap's fall by a few hundredths of a meV/K.", "Fröhlich's binding, αħω, is what the field of the polar phonons alone would give a carrier at its band edge, and is only for comparison. Its mass is the square of the mean of √m over directions and over the edge's bands, a polar phonon's energy from the edge.", "The gap at 300 K is the ground state's gap plus the shift, so it has that gap's error.", "The remaining notes are on the crystal's structure and ground state.", "The gap in r²SCAN is typically 20 to 30% too narrow, by our tests."], "values": {"slope_at_300_K_meV_per_K": -0.41, "zero_point_shift_meV": -86, "shift_at_300_K_meV": -170, "change_from_0_to_300_K_meV": -84, "band_gap_at_300_K_in_r²SCAN_eV": 1.74, "by_vibrations_at_a_fixed_lattice": {"slope_at_300_K_meV_per_K": -0.32, "zero_point_shift_meV": -68, "shift_at_300_K_meV": -138}, "by_thermal_expansion": {"slope_at_300_K_meV_per_K": -0.09, "zero_point_shift_meV": -18, "shift_at_300_K_meV": -32}, "valence_edge_at_a_fixed_lattice": {"slope_at_300_K_meV_per_K": 0.16, "zero_point_shift_meV": 38, "shift_at_300_K_meV": 71}, "conduction_edge_at_a_fixed_lattice": {"slope_at_300_K_meV_per_K": -0.16, "zero_point_shift_meV": -30, "shift_at_300_K_meV": -66}, "frohlich_coupling": {"hole": 0.89, "electron": 0.4}, "frohlich_binding_meV": {"hole": 28, "electron": 13}, "frohlich_mass_m_e": {"hole": 0.65, "electron": 0.14}, "mean_electronic_permittivity": 6.3, "mean_static_permittivity": 9.4, "mean_polar_phonon_meV": 32, "mean_phonon_meV": 20, "rms_displacement_along_one_axis_pm": {"S": {"0 K": 5.0, "300 K": 9.2}, "Zn": {"0 K": 4.8, "300 K": 11.0}, "Se": {"0 K": 4.2, "300 K": 9.4}}, "volume_change_in_a_learned_potential_percent": {"0 K": 0.44, "300 K": 0.78}}, "structure": {"cell": {"a": 11.264}, "sites": [["Zn", "16e", 0.1252, 0.1252, 0.1252], ["Zn", "16e", 0.6216, 0.6216, 0.6216], ["Se", "4a", 0, 0, 0], ["Se", "24g", 0.5006, 0.25, 0.25], ["S", "4b", 0.5, 0.5, 0.5]], "relaxed_in": "r²SCAN", "starting_structure": "an ordered model of a disordered alloy, made by putting other elements into a structure from the Materials Project or the Crystallography Open Database and relaxing it with the learned potential PET-OMat"}, "ground_state": {"method": "r²SCAN", "program": "our DFT code", "energy_above_hull_meV_per_atom": 5, "band_gap_eV": 1.91, "magnetic_order": "none"}, "notes_on_the_results": {"notes": ["A second learned potential, PET-MAD, gives its own expansion, likewise of a structure that it relaxed, which moves the gap by −19 meV at 0 K and −40 meV at 300 K, with a slope of −0.110 meV/K.", "Halving that mesh moves the shifts at 0 and 300 K by 19 and 14 meV, and the slope by 0.02 meV/K.", "In VASP's runs for the vibrations, the gap between the wave vectors of the ground state's edges is 1.91 eV before any shift."]}, "run_times": {"this_property": ["Our DFT code, r²SCAN single point, 8 runs (16 atoms): from 11 s to 16 s (both of those: 5×5×5 k-mesh) on 4 vCPUs (AMD EPYC), summing to 1.8 min.", "Our DFT code, r²SCAN DFPT permittivity and Born charges with their ground state (16 atoms, 4×4×4 k-mesh, 4×4×4 k-mesh for the density and further k-points of its own for the field's response): 32 s on 16 vCPUs (AMD EPYC).", "The learned potential PET-OMAD, relaxation, and quasi-harmonic phonons in supercells (16-atom unit cell): 54 s on 4 vCPUs (AMD EPYC).", "Our DFT code, r²SCAN single point with band energies, 7 runs (16 atoms, 3×3×3 k-mesh, bands at 8 k-points): 10 to 12 s each on 4 vCPUs (AMD EPYC), summing to 77 s.", "The learned potential PET-MAD, relaxation, and quasi-harmonic phonons in supercells (16-atom unit cell): 76 s on 4 vCPUs (AMD EPYC)."]}}